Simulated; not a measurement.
{"formula": "Ti3RhPtIn3", "space_group": "P-6", "property": "Bader charges", "method": {"name": "r²SCAN, with Bader's analysis of the density", "program": "our DFT code", "known_error": "In our tests on over 100 crystals, our DFT code's and VASP's mean charges of an element differed by 0.01 e in the median, and by about 0.3 e at most, in perchlorates, where our DFT code's match a calculation with all the electrons."}, "notes": ["A Bader charge is not an oxidation state: in a salt it's usually smaller, and in an alloy it also counts how the atoms share the space.", "Our own script averages the atoms' charges, and gives any maximum of the density on a bond between two like atoms of a non-metal or metalloid to those atoms.", "Electrons between the atoms, as in an electride, count as an atom's unless the density has a maximum there.", "The values leave out spin–orbit coupling."], "caution": "The crystal's structure or ground state is in some doubt; see the notes after the results.", "values": {"mean_charges_e": {"Ti": 1.35, "Rh": -1.56, "Pt": -1.67, "In": -0.28}, "mean_basin_volumes_Å3": {"Ti": 10.9, "Rh": 21.3, "Pt": 23.3, "In": 21.8}}, "structure": {"cell": {"a": 7.365, "c": 3.037}, "sites": [["Ti", "3j", 0.0754, 0.326, 0], ["Rh", "1b", 0, 0, 0.5], ["Pt", "1d", "1/3", "2/3", 0.5], ["In", "3k", 0.4294, 0.3332, 0.5]], "relaxed_in": "r²SCAN", "starting_structure": "a calculated one from the Open Quantum Materials Database"}, "ground_state": {"method": "r²SCAN", "program": "our DFT code", "energy_above_hull_meV_per_atom": 2, "magnetic_order": "ferrimagnetic", "kind_of_order_is_decided_in_this_method": false}, "notes_on_the_results": {"notes": ["The remaining notes are on the crystal's structure and ground state.", "DFT often gives a metal weak moments that the real one lacks, so this one's may not be real.", "In its magnetic order, a distortion strains the crystal by up to 0.4% and shifts atoms by up to 0.04 Å, which is averaged out in the structure that is given."]}, "run_times": {"this_property": ["Our DFT code, r²SCAN single point with Bader charges (8 atoms, 768 k-points, spin-polarised): 78 s on 16 vCPUs (AMD EPYC)."]}}